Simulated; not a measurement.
{"formula": "CaAu2(SO4)4", "space_group": "C2/m", "property": "Seebeck coefficient against doping and temperature", "of": {"carriers": "holes"}, "method": {"name": "Boltzmann equation at a constant relaxation time, on HSE06's bands with spin–orbit coupling, as our own script fitted them to its levels and r²SCAN's", "program": "The DFT code and BoltzTraP2 26.3.1", "known_error": "In our only tests with gaps over 1 eV in r²SCAN, on three oxides and TiCoSb, whose gaps reach 2.2 eV, it fell short of all 14 measured coefficients, typically by a third. Our checks add no k-points between the lines that a note describes, so a value can occasionally be off by several times what they show, above all where many bands cross near an edge, as in a supercell."}, "notes": ["Each mass is that of one parabolic band with as many holes and the same conductivity or Seebeck coefficient.", "The values without an axis are for grains of all orientations side by side. In so low a symmetry the axes are the conductivity's principal ones, which are found anew at each doping and temperature.", "While one sign of carrier conducts, the coefficient depends on how the relaxation time changes with energy, and not on its length. The second set of values has scattering in proportion to the density of states, which in doped crystals missed measurements by more, nearly always falling short, and sometimes had the wrong sign.", "Doping only moves the Fermi level in the static crystal's bands, which is crude at 10²¹ per cm³. Phonon drag and polarons are left out, and whether the crystal can be so doped or so heated isn't calculated.", "The remaining notes are on the crystal's structure and ground state.", "In our tests on compounds of Rh, Ir, Pd, Pt or Au with oxygen or a halogen, the gap in r²SCAN was typically 30 to 50% narrower than HSE06's, which may itself be too wide."], "caution": "Some of these results are doubtful; see the notes after them.", "structure": {"cell": {"a": 9.098, "b": 8.933, "c": 8.687, "beta": 110.86}, "sites": [["Ca", "2a", 0, 0, 0], ["Au", "2c", 0, 0, 0.5], ["Au", "2d", 0, 0.5, 0.5], ["S", "8j", 0.1634, 0.2493, 0.7411], ["O", "8j", 0.0168, 0.3479, 0.674], ["O", "8j", 0.1378, 0.1576, 0.8654], ["O", "8j", 0.1691, 0.1527, 0.5972], ["O", "8j", 0.1956, 0.1615, 0.2105]], "relaxed_in": "r²SCAN", "starting_structure": "a guess, made by putting other elements into another crystal's structure, and relaxing or resizing it with learned potentials"}, "values": {"net_doping_per_cm3": [1e+18, 1e+19, 1e+20, 1e+21], "seebeck_coefficient_microvolt_per_K": {"300 K": [782, 584, 385, 180], "600 K": [809, 610, 412, 209], "900 K": [827, 628, 430, 228]}, "seebeck_coefficient_with_scattering_by_density_of_states_microvolt_per_K": {"300 K": [790, 591, 393, 192], "600 K": [818, 619, 421, 218], "900 K": [831, 633, 434, 232]}, "seebeck_coefficient_by_axis_microvolt_per_K": {"best conducting": {"300 K": [784, 586, 387, 183], "600 K": [809, 610, 411, 208], "900 K": [825, 627, 428, 226]}, "second": {"300 K": [784, 585, 386, 183], "600 K": [821, 623, 424, 224], "900 K": [839, 641, 442, 241]}, "third": {"300 K": [749, 550, 351, 144], "600 K": [776, 578, 379, 174], "900 K": [813, 615, 416, 218]}}, "conductivity_over_relaxation_time_1e18_per_ohm_m_s": {"300 K": [0.0016, 0.016, 0.16, 1.5], "600 K": [0.0011, 0.011, 0.11, 1.0], "900 K": [0.00084, 0.0084, 0.083, 0.78]}, "conductivity_over_relaxation_time_by_axis_1e18_per_ohm_m_s": {"best conducting": {"300 K": [0.0038, 0.038, 0.38, 3.6], "600 K": [0.0027, 0.027, 0.27, 2.5], "900 K": [0.002, 0.02, 0.2, 1.9]}, "second": {"300 K": [0.00062, 0.0062, 0.062, 0.58], "600 K": [0.00046, 0.0046, 0.046, 0.44], "900 K": [0.00037, 0.0037, 0.037, 0.36]}, "third": {"300 K": [0.00031, 0.0031, 0.03, 0.26], "600 K": [0.00016, 0.0016, 0.016, 0.14], "900 K": [0.00011, 0.0011, 0.011, 0.099]}}, "fermi_level_below_the_valence_band_top_eV": {"300 K": [-0.19, -0.13, -0.07, -0.01], "600 K": [-0.42, -0.3, -0.18, -0.05], "900 K": [-0.66, -0.48, -0.3, -0.11]}, "conductivity_mass_in_electron_masses": {"300 K": [18, 18, 18, 19], "600 K": [26, 26, 26, 28], "900 K": [34, 34, 34, 36]}, "seebeck_mass_in_electron_masses": {"300 K": [9.3, 9.3, 9.2, 8.1], "600 K": [5.7, 5.7, 5.7, 5.2], "900 K": [4.4, 4.4, 4.4, 4.1]}, "highest_power_factor_over_relaxation_time_1e10_W_per_m_K2_s": {"300 K": 4.8, "600 K": 4.5, "900 K": 4.1}, "doping_at_that_power_factor_per_cm3": {"300 K": 9e+20, "600 K": 1e+21, "900 K": 1e+21}, "seebeck_coefficient_at_that_power_factor_microvolt_per_K": {"300 K": 195, "600 K": 209, "900 K": 228}, "gap_of_these_bands_eV": 3.7}, "ground_state": {"method": "r²SCAN", "program": "dft", "energy_above_hull_meV_per_atom": 0, "magnetic_order": "none"}, "notes_on_the_results": {"notes": ["The holes are so heavy that they may hop rather than move in bands, which the calculation assumes.", "The bands are r²SCAN's, corrected by a fit to HSE06's own levels at 36 k-points. Near the edges the fit misses a point that is left out of it by about 5 meV, on average.", "The bands have a gap of 3.70 eV, against a gap of 2.38 eV in r²SCAN with spin–orbit coupling.", "Within 0.3 eV of their top, the valence bands have maxima at Γ (one valley), at the zone-boundary point k = (0.5, 0.5, −0.5) (one valley, 0.09 eV lower) and at the zone-boundary point k = (1, 0, −0.5) (one valley, 0.29 eV lower). Here k is in the reciprocal axes of the conventional cell. Valleys with a barrier of under 15 meV between them count as one. Where two bands cross, the interpolation can make the crossing look like a valley.", "The sums count the calculated bands' states within 1.2 eV of the band edges, with BoltzTraP2's limit on the Fermi function's argument (fd._FD_XMAX) set to 60. For the second set, our script finds the mean squared velocity at each energy in bins of 0.005 meV, on up to eight randomly shifted k-meshes.", "BoltzTraP2 interpolated the bands from 172 k-points that symmetry leaves distinct, and misses further points near the edges by about 1 meV. The crystal's lattice planes lie up to 8.1 Å apart, so each k-point near a band edge was put on a line of 12 across the zone, at right angles to those planes. As a check, the sums were repeated with lines of half as many, and with a Fourier series that is smoother from one line to the next, each time with other random shifts. That changes the given tables of Seebeck coefficients and conductivities by 3% or less, with a coefficient's size taken as at least 86 μV/K and at most 500.", "The highest power factor is sought among the dopings of 10¹⁷ to 10²¹ per cm³ that give the coefficient the carriers' own sign, and leave the Fermi level within 0.5 eV of the gap. At 600 and 900 K it is still rising at one of those limits."]}, "run_times": {"this_property": ["r²SCAN+SOC single point with band energies, 4 runs (23 atoms, 32 k-points): from 15 s (bands at 6 k-points) to 28 s (bands at 40 k-points) on 16 vCPUs (AMD EPYC), summing to 80 s.", "Gaussian-process model of a hybrid's correction to the bands, 3 runs: 1 to 2 s each on 4 vCPUs (AMD EPYC), summing to 4 s.", "HSE06+SOC single point with band energies, 3 runs (23 atoms, 12 k-points, light settings): from 71 s (bands at 9 k-points) to 89 s (bands at 12 k-points) on 32 vCPUs (AMD EPYC), summing to 4.1 min.", "r²SCAN+SOC single point with band energies, 2 runs (23 atoms, 32 k-points, bands at 67 k-points): 45 s each on 16 vCPUs (Intel Xeon).", "BoltzTraP2, band interpolation and Boltzmann transport, 3 runs (23 atoms, 14 bands): from 11 s (88 irreducible k-points) to 16 s (172 irreducible k-points) on 4 vCPUs (AMD EPYC), summing to 39 s.", "BoltzTraP2, band interpolation and search for valleys (23 atoms, 14 bands, 44 irreducible k-points): 2 s on 4 vCPUs (AMD EPYC).", "Together these used 3.0 vCPU-hours."]}}